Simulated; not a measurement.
{"formula": "MgGaMoO4", "space_group": "Imma", "property": "lattice thermal conductivity", "of": {"temperature_K": 300}, "method": {"name": "the phonons' Boltzmann equation with three-phonon, four-phonon and isotope scattering but none by spins, and wave-like tunnelling between branches, on forces from r²SCAN+U", "program": "The DFT code, phono3py 4.13 and FourPhonon 1.3, with our own scripts for the force constants", "known_error": "In our test of r²SCAN near 300 K on 44 crystals that are bonded in three dimensions, it lay typically 13% above single crystals' measured values and 50% above polycrystals', and one in ten was off by a factor of 2. None of those was a metal or a magnet, or held hydrogen."}, "notes": ["The conductivity is a mean over directions, for the perfect lattice as it is at 0 K, whether or not that survives to this temperature.", "The force constants were fitted to the forces in 50 randomly displaced supercells, with Born charges found by perturbation theory with PBEsol+U, on the crystal as relaxed in that, with a U of 4.38 eV on Mo.", "The strongest bonds set the cubic forces' share, which says little of a loosely held atom.", "The carriers' medians are weighted by the heat that each mode carries, and that of the free path needn't be the product of the other two. These medians follow whichever modes still carry the heat, so more scattering can raise them.", "Branches are counted from the lowest at each wavevector.", "The phonons' mesh has 630 wavevectors, and a listed mode's share of the heat is that of all its equivalent wavevectors together. The modes nearest Γ also stand for the longer waves that the mesh misses, so their shares, and those of the lowest frequencies, depend on the mesh.", "Tunnelling between branches is in the conductivity, and is left out of the shares of the heat and of the medians.", "The grains' walls are taken to scatter every phonon. The values by axis within one grain include tunnelling.", "The crystal is taken as perfectly ordered, and any mixing of its elements on one kind of site, as in a solid solution, would usually lower the conductivity, and greatly if their masses differ widely.", "An element's sites are numbered in the order in which the structure lists them.", "The heat capacity and the diffusivity too are the vibrations' alone.", "Wavevectors q are in the reciprocal axes of the conventional cell.", "The remaining notes are on the crystal's structure and ground state.", "The gap in r²SCAN+U may be too narrow, but a U on Mo or W can also open a gap in a crystal that is really a metal.", "r²SCAN+U can choose the wrong magnetic order, or give one to a crystal that really has none."], "caution": "The crystal's structure or ground state is in some doubt; see the notes after the results.", "values": {"conductivity_W_per_m_K": 31, "conductivity_by_axis_W_per_m_K": {"a": 32, "b": 32, "c": 29}, "isotopically_pure_conductivity_W_per_m_K": 32, "conductivity_in_100_nm_grains_W_per_m_K": 13, "conductivity_by_axis_within_one_100_nm_grain_W_per_m_K": {"a": 13, "b": 14, "c": 12}, "frequency_below_which_heat_is_carried_in_100_nm_grains_cm-1": {"50%": 117, "90%": 245}, "percent_of_heat_by_the_lowest_three_branches_in_100_nm_grains": 67, "lattice_thermal_diffusivity_mm2_per_s": 11, "isochoric_heat_capacity_MJ_per_m3_K": 2.8, "heat_carriers": {"median_free_path_nm": 170, "median_speed_km_per_s": 3.8, "median_lifetime_ps": 35, "percent_of_heat_capacity_that_carries_half_the_heat": 0.75}, "frequency_below_which_heat_is_carried_cm-1": {"50%": 77, "90%": 165}, "percent_of_heat_by_frequency_cm-1": {"0 to 50": 26, "50 to 75": 23, "75 to 100": 16, "100 to 125": 13, "125 to 150": 8, "150 to 175": 4, "175 to 200": 2, "200 to 225": 1, "225 to 250": 1, "over 250": 4}, "percent_of_heat_by_branch": {"1": 26, "2": 37, "3": 22, "4": 5, "5": 2, "6": 1, "7 to 42": 8}, "modes_that_carry_the_most_heat": [{"branch": 3, "at": "q = (0, 1/7, 0)", "equivalent_wavevectors": 2, "frequency_cm-1": 60, "speed_km_per_s": 7.4, "lifetime_ps": 110, "percent_of_heat": 3.5}, {"branch": 2, "at": "q = (1/9, 0, 0)", "equivalent_wavevectors": 2, "frequency_cm-1": 25, "speed_km_per_s": 4.0, "lifetime_ps": 500, "percent_of_heat": 3.3}, {"branch": 3, "at": "q = (1/9, 0, 0)", "equivalent_wavevectors": 2, "frequency_cm-1": 43, "speed_km_per_s": 6.7, "lifetime_ps": 150, "percent_of_heat": 2.7}, {"branch": 2, "at": "q = (1/9, 1/7, 0)", "equivalent_wavevectors": 4, "frequency_cm-1": 39, "speed_km_per_s": 3.9, "lifetime_ps": 200, "percent_of_heat": 2.7}, {"branch": 2, "at": "q = (0, 0, 1/5)", "equivalent_wavevectors": 2, "frequency_cm-1": 31, "speed_km_per_s": 4.0, "lifetime_ps": 280, "percent_of_heat": 2.5}, {"branch": 1, "at": "q = (1/9, 1/7, 0)", "equivalent_wavevectors": 4, "frequency_cm-1": 39, "speed_km_per_s": 3.8, "lifetime_ps": 190, "percent_of_heat": 2.4}, {"branch": 2, "at": "q = (1/9, 1/7, 1/5)", "equivalent_wavevectors": 8, "frequency_cm-1": 50, "speed_km_per_s": 3.9, "lifetime_ps": 98, "percent_of_heat": 2.4}, {"branch": 1, "at": "q = (0, 0, 1/5)", "equivalent_wavevectors": 2, "frequency_cm-1": 30, "speed_km_per_s": 3.8, "lifetime_ps": 280, "percent_of_heat": 2.3}], "heat_capacity_weighted_anharmonic_linewidth_percent_of_frequency": 0.73, "cubic_forces_at_classical_thermal_displacements_percent_of_harmonic": 16, "four_phonon_percent_of_heat_carrying_phonons_scattering": 3, "tunnelling_percent_of_conductivity": 1}, "structure": {"cell": {"a": 5.904, "b": 6.056, "c": 8.593}, "sites": [["Mg", "4a", 0, 0, 0], ["Ga", "4e", 0, 0.25, 0.62], ["Mo", "4c", 0.25, 0.25, 0.25], ["O", "8h", 0, 0.004, 0.7541], ["O", "8i", 0.2413, 0.25, 0.0038]], "relaxed_in": "r²SCAN+U (U = 2.7 eV on Mo)", "starting_structure": "a calculated one from the Alexandria database"}, "ground_state": {"method": "r²SCAN+U", "program": "dft", "energy_above_hull_meV_per_atom": 0, "magnetic_order": "antiferromagnetic"}, "notes_on_the_results": {"notes": ["The forces are those of the antiferromagnetic state that was calculated, at 0 K. Its spins then have less symmetry than the crystal, so the fit averages the force constants over their domains, and misses the harmonic forces by 0.9%. Heat that the spins carry is left out, and so is their scattering of phonons. That scattering would lower the lattice's part, above all where the spins are disordered. In our test at 300 K, MnF₂, MnO and MnTe, and NiO and Fe₂O₃ with a U, came out at 0.7 to 1.4 times their measured conductivities, but Cr₂O₃ at 3.4 times.", "The conductivity would be 3% higher without four-phonon scattering, and unchanged in the relaxation-time approximation.", "Our own correction for the longest sound waves, which phono3py's mesh samples poorly, gives 15% of the conductivity.", "By the fitted force constants, the lowest optical mode at Γ is 140 cm⁻¹, with 69% of its kinetic energy on Mo, 13% on Ga and 13% on O (10% on O1); and the lowest mode of the waves that double the cell, at q = (0, 1/2, 1/2), is 102 cm⁻¹, with 49% of its kinetic energy on Mo, 30% on Ga and 18% on O. A mode can be low because its atoms are heavy, so these shares needn't show which atom is held most loosely.", "A separate calculation of its harmonic spectrum, by frozen waves, found no imaginary mode at its own wavevectors.", "The remaining notes are on the crystal's structure and ground state.", "A U works against bonds between atoms of Mo or W, and favours moments in their place. In this crystal, atoms of Mo or W have moments, and their polyhedra share edges or faces. Not all such neighbours really bond. But if these do, their moments, their couplings and the gap may be false, and a form with shorter bonds may be more stable. An oxide may also seem much more stable than it is: of 36 with such moments, the U lowered the energy above the hull in 28, and by over 100 meV per atom in 11."]}, "run_times": {"this_property": ["Drawing of randomly displaced supercells: 2 s on 4 vCPUs (AMD EPYC).", "r²SCAN+U single point, 54 runs (spin-polarised): from 11 s (112 atoms, 1 k-point) to 80 s (140 atoms, 6 k-points) on 16 vCPUs, summing to 33 min.", "PBEsol+U single point (28 atoms, 32 k-points, spin-polarised): 31 s on 4 vCPUs (Intel Xeon).", "PBEsol+U single point (28 atoms, 120 k-points, spin-polarised): 13 s on 16 vCPUs (AMD EPYC).", "PBEsol+U relaxation (28 atoms, 32 k-points, spin-polarised, 5 steps): 13 s on 16 vCPUs (AMD EPYC).", "PBEsol+U single point with band energies, 3 runs (28 atoms, 120 k-points, spin-polarised): from 14 s (bands at 30 k-points) to 57 s (bands at 80 k-points) on 16 vCPUs, summing to 87 s.", "PBEsol+U DFPT permittivity and Born charges with their ground state (28 atoms, 64 k-points, further k-points of its own for the field's response, spin-polarised): 55 s on 16 vCPUs (AMD EPYC).", "phono3py and FourPhonon, phonon Boltzmann transport with three-phonon scattering and randomly sampled four-phonon processes, after a fit of force constants to given forces (14 atoms, 630 three-phonon q-points): 4.8 min on 16 vCPUs (AMD EPYC).", "Together these used 11 vCPU-hours."]}}